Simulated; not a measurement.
{"formula": "TlCu2F4", "space_group": "C2/c", "property": "electric field gradients and quadrupole couplings", "method": {"name": "r²SCAN+U (U = 3 eV on Cu)", "program": "dft", "known_error": "In our tests on 74 crystals, none a known magnet or with a U, 83 quadrupole couplings lay typically 10% from the measured ones, but small ones can be far off, and in four salts with nearly degenerate d orbitals Fe's Mössbauer splittings were mostly 1.6 to 3 times too large."}, "notes": ["The gradients are for atoms at rest. Vzz is the tensor's principal value of largest size. A coupling is the size of eQVzz/h, for the isotope's tabulated quadrupole moment Q (Stone, IAEA, INDC(NDS)-0833, 2021). A site's number counts its element's sites in the structure's order.", "Spin–orbit coupling is left out, which can move the gradients at and beside Tl. In our tests it moved some heavy elements' by next to nothing, and Bi's in Bi₂Se₃ by over half.", "We haven't compared a gradient at Tl with measurement, so the known error doesn't cover it.", "The gradients are those of the magnetic state, whose order, uneven filling of the orbitals or slight distortion can give a site a gradient or an asymmetry that the structure's symmetry forbids. Where it makes a site's atoms differ, the largest is given. An NQR line leaves out the hyperfine field of that order, which would split it.", "The remaining notes are on the crystal's structure and ground state.", "In our tests on five chlorides and bromides, the gap in r²SCAN with a U was up to 1.5 eV too narrow. We have tested no fluoride, whose gap may be several eV too narrow.", "r²SCAN+U can choose the wrong magnetic order, or give one to a crystal that really has none.", "Where Cu is beyond divalent, the gap and the moments can be false: r²SCAN with a U gave both to LaCuO₃, whose films are paramagnetic metals (Wang et al., arXiv:2504.07369, 2025).", "With a U, an order of the d orbitals can distort a crystal far more than it really does."], "caution": "The crystal's structure or ground state is in some doubt; see the notes after the results.", "structure": {"cell": {"a": 8.166, "b": 10.721, "c": 5.804, "beta": 125.38}, "sites": [["Tl", "4e", 0, 0.3795, 0.25], ["Cu", "4a", 0, 0, 0], ["Cu", "4c", 0.25, 0.25, 0], ["F", "8f", 0.1159, 0.1859, 0.628], ["F", "8f", 0.2348, 0.4138, 0.8599]], "relaxed_in": "r²SCAN+U (U = 3 eV on Cu)", "starting_structure": "a calculated one from the Alexandria database"}, "values": {"sites": {"Tl": {"Vzz_1e21_V_per_m2": 4.97, "asymmetry": 0.37}, "Cu1": {"Vzz_1e21_V_per_m2": 12.6, "asymmetry": 0.1, "Vzz_axis": "at 90° to its shortest bond (to F)", "isotope": "63Cu", "quadrupole_coupling_size_MHz": 67.3, "highest_NQR_line_MHz": 33.7}, "Cu2": {"Vzz_1e21_V_per_m2": -12.6, "asymmetry": 0.04, "Vzz_axis": "at 89° to its shortest bond (to F)", "isotope": "63Cu", "quadrupole_coupling_size_MHz": 66.8, "highest_NQR_line_MHz": 33.4}, "F1": {"Vzz_1e21_V_per_m2": 8.59, "asymmetry": 0.13}, "F2": {"Vzz_1e21_V_per_m2": 8.65, "asymmetry": 0.61}}}, "ground_state": {"method": "r²SCAN+U", "program": "dft", "energy_above_hull_meV_per_atom": 98, "magnetic_order": "antiferromagnetic", "kind_of_order_is_decided_in_this_method": false}, "notes_on_the_results": {"notes": ["By Löwdin's projections, Cu1's d orbitals hold 9.84 electrons, and dxy + dx²−y² − (dxz + dyz)/2 − dz² is +0.02, with z along the axis of Vzz; Cu2's d orbitals hold 9.22 electrons, and dxy + dx²−y² − (dxz + dyz)/2 − dz² is −0.68, with z along the axis of Vzz. These counts move charge from anions to cations, so they compare only between sites with like neighbours, and to about 0.03 electron. A positive imbalance makes Vzz more positive, but uneven p orbitals, which aren't counted, often outweigh it.", "The remaining notes are on the crystal's structure and ground state.", "The crystal's relaxation began in space group I4_1/a with 14 atoms in the primitive cell, and didn't keep that symmetry.", "The lowest calculated mixture of competing phases rests on the fitted energy of Cu, with which that metal's compounds are usually off by 0.1 eV for each of its atoms, and seldom by over 0.3. Alloys and other metal-rich compounds of Cu are left out in r²SCAN+U, and one of them might lower the mixture.", "Against the structure on which the magnetic orders were first compared, the lowest one's relaxation strains the crystal by up to 13.7% and shifts atoms by up to 0.21 Å.", "The electrons with a U may settle in several states, and this is the lowest that a search found in this cell."]}, "run_times": {"this_property": ["r²SCAN+U single point with electric field gradients (28 atoms, 216 k-points, spin-polarised): 2.8 min on 16 vCPUs (Intel Xeon).", "r²SCAN+U single point (28 atoms, 216 k-points, spin-polarised): 4.5 min on 16 vCPUs (Intel Xeon).", "Together these used 1.9 vCPU-hours."]}}